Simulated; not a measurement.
{"formula": "Mg3InBi", "space_group": "Cmcm", "property": "electric field gradients and quadrupole couplings", "method": {"name": "r²SCAN+rVV10", "program": "dft", "known_error": "In our tests on 74 crystals, 83 quadrupole couplings of various elements lay typically 10% from the measured ones, and within 25% four times in five, though small ones can be far off."}, "notes": ["The gradients are for atoms at rest. Vzz is the tensor's principal value of largest size. A coupling is the size of eQVzz/h, for the isotope's tabulated quadrupole moment Q (Stone, IAEA, INDC(NDS)-0833, 2021, and for Bi arXiv:2503.19488). A site's number counts its element's sites in the structure's order. The gradients are calculated with harder PAW data than usual, which can change the gradients at elements other than Bi by about a tenth.", "Spin–orbit coupling is left out, which can move the gradients at and beside In and Bi. In our tests it moved some heavy elements' by next to nothing, and Bi's in Bi₂Se₃ by over half."], "caution": "Some of these results are doubtful; see the notes after them.", "values": {"sites": {"Mg1": {"Vzz_1e21_V_per_m2": 0.41, "asymmetry": 0.54, "isotope": "25Mg", "quadrupole_coupling_size_MHz": 1.97, "highest_NQR_line_MHz": 0.562}, "Mg2": {"Vzz_1e21_V_per_m2": -0.53, "asymmetry": 0.51, "isotope": "25Mg", "quadrupole_coupling_size_MHz": 2.55, "highest_NQR_line_MHz": 0.73}, "In": {"Vzz_1e21_V_per_m2": -4.43, "asymmetry": 0.96, "isotope": "115In", "quadrupole_coupling_size_MHz": 82.7, "highest_NQR_line_MHz": 12.7}, "Bi": {"Vzz_1e21_V_per_m2": 27.7, "asymmetry": 0.33, "Vzz_axis": "along b (towards a neighbouring In)", "isotope": "209Bi", "quadrupole_coupling_size_MHz": 283, "highest_NQR_line_MHz": 46.7}}}, "structure": {"cell": {"a": 4.356, "b": 17.446, "c": 6.325}, "sites": [["Mg", "4c", 0, 0.1948, 0.25], ["Mg", "8f", 0, 0.4067, 0.5012], ["In", "4c", 0, 0.0096, 0.25], ["Bi", "4c", 0, 0.816, 0.25]], "relaxed_in": "r²SCAN+rVV10", "starting_structure": "a calculated one from the Alexandria database"}, "ground_state": {"method": "r²SCAN+rVV10", "program": "dft", "energy_above_hull_meV_per_atom": 82, "magnetic_order": "none"}, "notes_on_the_results": {"notes": ["By Löwdin's projections, Bi's p orbital along the axis of Vzz holds 1.38 electrons, and the two across it 1.58 each on average. These counts move charge from anions to cations, so they compare only between sites with like neighbours, and to about 0.03 electron. In our tests such counts followed large changes of a gradient, but not always those of about 10%.", "At Mg1, Mg2 and In, a coarser mesh of k-points may change the gradient by up to a quarter, or by 0.04 × 10²¹ V/m² where it is small.", "Where the asymmetry is near 1, Vzz's sign and axis say little."]}, "run_times": {"this_property": ["r²SCAN+rVV10 single point with electric field gradients, 2 runs (10 atoms, 800 eV cutoff): 38 s (750 k-points) and 63 s (1,760 k-points) on 16 vCPUs (AMD EPYC).", "r²SCAN+rVV10 single point (10 atoms, 360 k-points): 12 s on 16 vCPUs (AMD EPYC).", "Together these used 30 vCPU-minutes."]}}